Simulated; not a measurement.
{"material": "Al0.67Sc0.33N with B on 8.33% of the cation sites, as a (0001) film at +2% biaxial strain", "wanted": "its permittivity, stiffness and piezoelectric constants", "series": ["Wurtzites with 4 B on cation sites, in a cell of 48 formula units, as a film at +2% strain: the host changes", "Al0.67Sc0.33N with 4 B on cation sites, in a cell of 48 formula units, as a film: the strain changes", "Al0.67Sc0.33N with 4 X on cation sites, in a cell of 48 formula units, as a film at +2% strain: the element X changes", "Al0.67Sc0.33N with n B on cation sites, in a cell of 48 formula units, as a film at +2% strain: the number n changes"], "method": "Plane-wave PAW DFT in our DFT code, at 0 K, in a neutral periodic cell of 48 formula units, Al28Sc16B4N48, with a smooth cutoff centred at 570 eV (510 in HSE06). Structures were searched with the learned potential PET-MAD, and relaxed on the forces of r²SCAN+rVV10. The cations are in one fixed quasi-random arrangement. The film is a bulk cell with no surfaces, whose plane is held at this strain from the same composition's stress-free wurtzite phase (positive is tensile). Its height is free. Values in r²SCAN, PBEsol and LDA are each relaxed again in that functional, on its own lattice. Gaps are between the last filled and the first empty level on four k-points that include Γ, after a search for lower electronic states, and HSE06's are on the r²SCAN+rVV10 structures. Optical permittivities and Born charges are by perturbation theory, on k-points that our DFT code refines. The ions' harmonic response, the stiffness and the Berry phases are by finite differences on the k-point (¼, ¼, ¼).", "definitions": "Permittivities are relative and at fixed strain, stiffnesses are at fixed field, and piezoelectric constants are the proper ones. All are those of one domain, with no part from moving walls, hopping defects or a change of phase. Axis 3 is c, from a cation to the anion that it bonds along c, and the tensors are averaged about it. d33f = e33/C33 and e31f = e31 − e33·C13/C33 are a clamped film's, kt² = e33²/(e33² + ε₀·ε33·C33), and the sound speed is the longitudinal one at open circuit. Stiffnesses are the slopes of the stress in the strained state, and C13 is that of σ3. The effective polar frequency is that at which one vibration with all the Born charges' strength would give the ions' part of the permittivity. The shifts are means along axis 3, for a field or a strain along it, and linearity is tested only there. Coordinations are Hoppe's effective ones.", "known_errors": ["Mean errors of r²SCAN+rVV10 against measurements at room temperature, with marks that were set beforehand: undoped wurtzites' stiffness, 5% on 15 values (mark 10%); undoped wurtzites' piezoelectric constants, 17% on 6 values (mark 20%); undoped wurtzites' static permittivity, 8% on 5 values (mark 15%); AlScN's stiffness, 5% on 14 values (mark 10%) and 8% on 6 changes with doping (mark 50%); AlScN's piezoelectric constants e, 10% on 11 values (mark 20%) and 22% on 2 changes with doping (mark 50%); AlScN's piezoelectric constants d, 13% on 7 values (mark 30%); d33 in wurtzite alloys other than AlScN, 57% on 4 values (mark 30%), which misses; their gain in d33, 37% on 6 changes with doping (mark 50%); AlN alloys' coupling, 36% on 7 values (mark 30%) and 65% on 2 changes with doping (mark 50%), which misses; AlN alloys' sound speed, 6% on 5 values (mark 7%) and 20% on 3 changes with doping (mark 50%); AlN alloys' static permittivity, 19% on 8 values (mark 20%); wurtzites' optical permittivity, 12% on 11 values (mark 10%) and 37% on 5 changes with doping (mark 50%), which misses.", "For AlN and its alloys alone, the sizes were off by these amounts: static permittivity −35 to +15% (9 values); constants e −13 to +24% (14 values); constants d −22 to +28% (9 values); coupling −4 to +94% (7 values); stiffness −16 to +14% (19 values); optical permittivity −6 to −3% (3 values).", "Most alloys' measured values are films' or resonators', and laboratories differ by up to about half, so that error may not all be the method's. Strained films, GaN's piezoelectric constants and hosts other than AlN, GaN and ZnO weren't checked against measurements.", "Against denser k-meshes, in three alloys, the semilocal permittivities, stiffnesses and e33 moved by 0.2% at most, and the shears' e by under 2%.", "In 8 polar cells VASP, along our DFT code's patterns of shifts, differed on average by 12.6% in the ions' part of ε33, 1.2% in e33 and 0.3% in C33.", "In 12 nitride alloys, the standard deviation between two or three quasi-random arrangements was 0 to 8% in e33, 1 to 12% in d33f and 0 to 5% in ε33."], "phases": {"wurtzite": {"static_permittivity_33": {"r²SCAN+rVV10": 17.77, "r²SCAN": 17.91, "PBEsol": 19.94, "LDA": 19.63}, "static_permittivity_11": {"r²SCAN+rVV10": 10.39, "r²SCAN": 10.44, "PBEsol": 11.01, "LDA": 10.81}, "optical_permittivity_33": {"r²SCAN+rVV10": 5.44, "r²SCAN": 5.4, "PBEsol": 6.03, "LDA": 6.0}, "optical_permittivity_11": {"r²SCAN+rVV10": 5.15, "r²SCAN": 5.13, "PBEsol": 5.63, "LDA": 5.6}, "e33_C_per_m2": {"r²SCAN+rVV10": 2.99, "r²SCAN": 2.81, "PBEsol": 3.36, "LDA": 3.6}, "e31_C_per_m2": {"r²SCAN+rVV10": -0.7, "r²SCAN": -0.67, "PBEsol": -0.77, "LDA": -0.81}, "e15_C_per_m2": {"r²SCAN+rVV10": -0.13, "r²SCAN": -0.12, "PBEsol": -0.13, "LDA": -0.14}, "d33f_pm_per_V": {"r²SCAN+rVV10": 18.31, "r²SCAN": 17.0, "PBEsol": 24.47, "LDA": 25.55}, "e31f_C_per_m2": {"r²SCAN+rVV10": -2.94, "r²SCAN": -2.7, "PBEsol": -3.77, "LDA": -4.17}, "thickness_coupling_kt2_percent": {"r²SCAN+rVV10": 25.8, "r²SCAN": 23.2, "PBEsol": 31.8, "LDA": 34.6}, "C33_GPa": {"r²SCAN+rVV10": 164, "r²SCAN": 166, "PBEsol": 137, "LDA": 141}, "C11_GPa": {"r²SCAN+rVV10": 287, "r²SCAN": 285, "PBEsol": 274, "LDA": 289}, "C12_GPa": {"r²SCAN+rVV10": 138, "r²SCAN": 133, "PBEsol": 138, "LDA": 149}, "C13_GPa": {"r²SCAN+rVV10": 123, "r²SCAN": 119, "PBEsol": 123, "LDA": 132}, "C44_GPa": {"r²SCAN+rVV10": 113, "r²SCAN": 111, "PBEsol": 108, "LDA": 115}, "sound_speed_along_c_km_per_s": {"r²SCAN+rVV10": 8.13, "r²SCAN": 8.06, "PBEsol": 7.75, "LDA": 7.91}, "gap_eV": {"r²SCAN+rVV10": 2.59, "r²SCAN": 2.62, "PBEsol": 2.12, "LDA": 2.06, "HSE06": 3.44}, "lattice_constants_A": {"r²SCAN+rVV10": [3.31, 4.788], "r²SCAN": [3.312, 4.813], "PBEsol": [3.317, 4.743], "LDA": [3.294, 4.68]}, "what_explains_them_in_r²SCAN+rVV10": {"c_over_a": 1.446, "mean_u": 0.4142, "least_and_most_buckling_of_a_column_A": [-0.08, 0.74], "volume_per_cation_site_A3": 22.71, "density_g_per_cm3": 3.336, "by_element": {"Al": {"coordination": 4.0, "bond_A": 1.916, "bader_charge_e": 2.49, "born_charge_11_33_e": [2.65, 2.82], "shift_against_N_pm_per_MV_per_cm": 0.38, "shift_against_N_pm_per_percent_of_strain": 1.45}, "Sc": {"coordination": 4.2, "bond_A": 2.11, "bader_charge_e": 1.9, "born_charge_11_33_e": [3.09, 3.45], "shift_against_N_pm_per_MV_per_cm": 0.73, "shift_against_N_pm_per_percent_of_strain": 1.96}, "B": {"coordination": 2.9, "bond_A": 1.516, "bader_charge_e": 2.24, "born_charge_11_33_e": [2.37, 2.51], "shift_against_N_pm_per_MV_per_cm": 0.31, "shift_against_N_pm_per_percent_of_strain": 0.22}, "N": {"coordination": 3.2, "bond_A": 1.858, "bader_charge_e": -2.27, "born_charge_11_33_e": [-2.77, -3.01]}}, "mean_stress_in_the_plane_GPa": 5.4, "effective_polar_frequency_11_33_per_cm": [587, 413], "ions'_part_of_the_permittivity_33": {"linear": 12.34, "between fields of ±1 MV/cm": 12.3}, "with_the_ions_clamped": {"e33_C_per_m2": -0.3, "C33_GPa": 353}, "ions'_part_of_e33_C_per_m2": {"linear": 3.3, "between strains of ±0.5%": 3.3}}}}, "changes": {"from": "Al0.67Sc0.33N with B on 8.33% of the cation sites, as a (0001) film at 0% biaxial strain", "the wurtzite phase's static permittivity along c": {"r²SCAN+rVV10": 0.91, "r²SCAN": 1.41, "PBEsol": 1.57, "LDA": 1.28, "methods_agree_on_the_sign": "yes"}, "the wurtzite phase's e33, in C/m²": {"r²SCAN+rVV10": 0.85, "r²SCAN": 0.77, "PBEsol": 1.02, "LDA": 1.02, "methods_agree_on_the_sign": "yes"}, "the wurtzite phase's d33 with its plane clamped, in pm/V": {"r²SCAN+rVV10": 7.35, "r²SCAN": 6.61, "PBEsol": 10.77, "LDA": 10.98, "methods_agree_on_the_sign": "yes"}, "the wurtzite phase's thickness coupling kt², in %": {"r²SCAN+rVV10": 12.2, "r²SCAN": 10.5, "PBEsol": 15.3, "LDA": 15.8, "methods_agree_on_the_sign": "yes"}, "the wurtzite phase's C33, in GPa": {"r²SCAN+rVV10": -32, "r²SCAN": -31, "PBEsol": -34, "LDA": -36, "methods_agree_on_the_sign": "yes"}}, "r²SCAN+rVV10_structure_of_the_wurtzite_phase": {"cell_A": [[9.93, 0.0, 0.0], [0.0, 11.466, 0.0], [0.0, 0.0, 9.575]], "fractional_positions": {"Al": "0.0057 0.0083 0.0027; 0.1691 0.2473 0.0129; 0.9988 0.1619 0.2584; 0.9976 0.0109 0.5111; 0.1517 0.2603 0.4953; 0.9951 0.1879 0.7542; 0.1706 0.9355 0.2578; 0.9913 0.4949 0.5043; 0.0103 0.6716 0.7415; 0.1642 0.9250 0.7518; 0.3370 0.1729 0.2661; 0.5064 0.4073 0.2650; 0.5139 0.2486 0.5075; 0.3358 0.4988 0.0179; 0.5014 0.7442 0.9975; 0.5161 0.9196 0.2642; 0.5159 0.7436 0.5151; 0.5107 0.9077 0.7485; 0.8399 0.2391 0.0001; 0.6752 0.1597 0.2599; 0.6798 0.9960 0.5088; 0.8309 0.2563 0.5061; 0.6744 0.1627 0.7531; 0.8500 0.9146 0.2633; 0.6878 0.4940 0.5132; 0.8293 0.7480 0.5098; 0.6799 0.6502 0.7629; 0.8466 0.9191 0.7523", "Sc": "0.1491 0.4226 0.2250; 0.0039 0.4879 0.9375; 0.1606 0.7560 0.0177; 0.1543 0.7580 0.4656; 0.3421 0.0028 0.9932; 0.5099 0.2602 0.9966; 0.3429 0.0009 0.4932; 0.3232 0.1796 0.7336; 0.5030 0.4217 0.7358; 0.3490 0.6756 0.2463; 0.3284 0.4902 0.4744; 0.3211 0.6620 0.7348; 0.6780 0.9931 0.9972; 0.8242 0.4177 0.2234; 0.8419 0.7411 0.9942; 0.6748 0.6654 0.2450", "B": "0.1625 0.4227 0.6995; 0.9469 0.6488 0.2782; 0.7899 0.3869 0.7827; 0.6088 0.5210 0.0248", "N": "0.0025 0.0035 0.2026; 0.1659 0.2319 0.2118; 0.9909 0.1710 0.4574; 0.1421 0.4151 0.4406; 0.0025 0.0168 0.7060; 0.1421 0.2870 0.6951; 0.0069 0.1708 0.9504; 0.1794 0.4105 0.0004; 0.9726 0.5397 0.2011; 0.1839 0.7753 0.2327; 0.9727 0.6543 0.4354; 0.1551 0.9395 0.4536; 0.0426 0.5065 0.7009; 0.1551 0.7671 0.6951; 0.0074 0.6640 0.9325; 0.1615 0.9289 0.9509; 0.3493 0.0084 0.2300; 0.5077 0.2458 0.2192; 0.3331 0.1889 0.4720; 0.5264 0.4112 0.4667; 0.3410 0.9918 0.7146; 0.5165 0.2454 0.7098; 0.3294 0.1794 0.9501; 0.5061 0.4453 0.9564; 0.3466 0.4899 0.2285; 0.5176 0.7680 0.1954; 0.3474 0.6727 0.4736; 0.5258 0.9051 0.4635; 0.3026 0.4728 0.6956; 0.5200 0.7382 0.7125; 0.3378 0.6603 0.9747; 0.5087 0.8992 0.9434; 0.6808 0.9965 0.2179; 0.8371 0.2355 0.1972; 0.6729 0.1614 0.4601; 0.8344 0.4129 0.4445; 0.6774 0.9973 0.7095; 0.8227 0.2660 0.7061; 0.6796 0.1655 0.9484; 0.8274 0.3909 0.9287; 0.6399 0.4946 0.1732; 0.8624 0.7492 0.2169; 0.6725 0.6572 0.4648; 0.8431 0.9141 0.4638; 0.7068 0.4856 0.7108; 0.8362 0.7465 0.7108; 0.6540 0.6391 0.9673; 0.8572 0.9174 0.9483"}}, "run_times": ["one phase's search with PET-MAD, and its r²SCAN+rVV10 relaxations in our DFT code, 2 runs (96 atoms): 232 to 321 s each on 8 vCPUs (AMD EPYC).", "one phase's r²SCAN+rVV10 relaxations in our DFT code as a clamped film, with starts and steps from PET-MAD (96 atoms): 205 s on 8 vCPUs (AMD EPYC).", "r²SCAN+rVV10 relaxations and responses to fields and strains, for 1 phase, in our DFT code (96 atoms): 665 s on 16 vCPUs (AMD EPYC).", "the phases relaxed again in r²SCAN, in our DFT code, with steps from PET-MAD (96 atoms): 97 s on 8 vCPUs (AMD EPYC).", "r²SCAN relaxations and responses to fields and strains, for 1 phase, in our DFT code (96 atoms): 525 s on 16 vCPUs (AMD EPYC).", "the phases relaxed again in PBEsol, in our DFT code, with steps from PET-MAD (96 atoms): 67 s on 8 vCPUs (AMD EPYC).", "PBEsol relaxations and responses to fields and strains, for 1 phase, in our DFT code (96 atoms): 361 s on 16 vCPUs (AMD EPYC).", "the phases relaxed again in LDA, in our DFT code, with steps from PET-MAD (96 atoms): 96 s on 8 vCPUs (AMD EPYC).", "LDA relaxations and responses to fields and strains, for 1 phase, in our DFT code (96 atoms): 440 s on 16 vCPUs (AMD EPYC).", "HSE06 single points in our DFT code, with a search for lower electronic states (96 atoms): 13 s on one H200."]}